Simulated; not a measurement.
{"formula": "CsTh2(PO4)3", "space_group": "C2/c", "property": "large polarons", "method": {"name": "r²SCAN, by Fröhlich's model and Feynman's solution of it, from the band masses, the Born charges and the vibrations at Γ", "program": "dft", "known_error": "In our tests on six simple semiconductors and halides, the electrons' coupling lay within 20% of the value that follows from measurements in five (listed by Devreese, arXiv:cond-mat/0004497) and was half of it in CuCl (whose measured phonon we took from memory), and holes, edges of d or f bands and compounds of Pb, Bi or Po weren't tested."}, "notes": ["Spin–orbit coupling is left out. Where an edge is made of the levels of Th, other than s levels, it can change that carrier's mass severalfold, and the other values change with the mass.", "Masses are in electron masses, at the polar phonons' energy from each band edge, and α is the Fröhlich coupling. The model leaves out short-range forces, which can trap a carrier whatever its α.", "Here k is in the reciprocal vectors of the cell that is given.", "The remaining notes are on the crystal's structure and ground state.", "The gap in r²SCAN is typically 20 to 30% too narrow, by our tests."], "caution": "Some of these results are doubtful; see the notes after them.", "structure": {"cell": {"a": 17.996, "b": 6.992, "c": 8.189, "beta": 103.22}, "sites": [["Cs", "4e", 0, 0.0879, 0.25], ["Th", "8f", 0.155, 0.4065, 0.0318], ["P", "4e", 0, 0.5889, 0.25], ["P", "8f", 0.1929, 0.0918, 0.6791], ["O", "8f", 0.0275, 0.2937, 0.9108], ["O", "8f", 0.0718, 0.4694, 0.2428], ["O", "8f", 0.1473, 0.0931, 0.1445], ["O", "8f", 0.156, 0.2563, 0.5681], ["O", "8f", 0.2044, 0.1521, 0.8671], ["O", "8f", 0.2229, 0.4466, 0.3304]], "relaxed_in": "r²SCAN", "starting_structure": "a calculated one from the Materials Project"}, "values": {"electron_frohlich_coupling": null, "electron_polaron_binding_meV": null, "electron_polaron_mass_m_e": null, "hole_frohlich_coupling": null, "hole_polaron_binding_meV": null, "hole_polaron_mass_m_e": null, "mean_longitudinal_polar_phonon_meV": null}, "ground_state": {"method": "r²SCAN", "program": "dft", "energy_above_hull_meV_per_atom": 0, "magnetic_order": "none"}, "notes_on_the_results": {"notes": ["A polar vibration is so soft that the coupling depends on small errors in the forces. The lowest polar one lies at 4 cm⁻¹, and its kinetic energy is 81% Cs. Adding (2.5 meV)² to the square of each vibration's energy changes the coupling by more than our limit of 8%.", "ε∞ is 3.20 and ε₀ is too large to be sure of, and 1/ε∞ − 1/ε₀, as a mean over directions, is 0.273. The longitudinal polar modes that screen most lie between 1 and 142 meV. One mean stands for them only roughly. Of all this, only ε∞ counts as a value.", "Electrons, at a point near k = (0.75, 0.17, −0.13): the conductivity mass is 17, and α uses ⟨√m⟩² = 21. Summed over the polar modes, α is 43.07, and with a mean phonon of 22 meV the length √(ħ/2mω) is 2.8 Å. The polaron is bound by 4480 meV, and its mass is 1600000. By direction and band, the masses run from about 9.3 to 38 or more, so one mass stands for them only roughly. The polaron's binding and mass are unsure, since so strongly coupled a carrier may well trap itself and hop, which a large polaron's model doesn't describe. None of these numbers for the electrons counts as a value, since they rest on that soft vibration.", "Holes, at Γ: the conductivity mass is 3.6, and α uses ⟨√m⟩² = 4.4. Summed over the polar modes, α is 20.28, and with a mean phonon of 22 meV the length √(ħ/2mω) is 6.3 Å. The polaron is bound by 1010 meV, and its mass is 27000. With the band's anisotropy, the coupling is taken to add to the polaron's mass as α = 25.13 would in a round band. By direction and band, the masses run from about 1.9 to 16 or more, so one mass stands for them only roughly. The polaron's binding and mass are unsure, since so strongly coupled a carrier may well trap itself and hop, which a large polaron's model doesn't describe. Another valley at a point near k = (0.01, 0.49, 0), 0.10 eV further from the gap, is left out. None of these numbers for the holes counts as a value, since they rest on that soft vibration.", "The lowest vibration at Γ, at 4 cm⁻¹, is too near zero to tell whether the crystal would distort."]}, "run_times": {"this_property": ["r²SCAN DFPT Γ-point phonons, permittivity and Born charges with their ground state (36 atoms, 30 k-points, further k-points of its own for the field's response): 2.0 min on 16 vCPUs (AMD EPYC).", "r²SCAN single point with band energies, 6 runs (36 atoms, 30 k-points): from 7 s (bands at 1 k-point) to 3.0 min (bands at 393 k-points) on 16 vCPUs, summing to 4.3 min.", "Together these used 1.7 vCPU-hours."]}}